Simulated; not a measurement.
{"material": "amorphous SiO₂/largely crystalline HfO₂ with an oxide layer of 75% Th and 25% B", "family": "dipole layers between amorphous silica and largely crystalline hafnia", "design": {"dopant": "B", "codopant": "Th", "share": 75}, "added_cations_1e14_per_cm2": {"B": 1.81, "Th": 5.44}, "method": "Learned potentials made this structure. NEP89 quenched the two films, and PET-MAD relaxed them, and then, with every mass set to 25 u, melted the middle of the stack at 5000 K, held it at 3200 K for 4.5 ps, cooled it to 1400 K in 9 ps and then to 100 K, and relaxed it. r²SCAN at 500 eV (PAW, Γ point, dipole correction) then relaxed it for up to 12 steps, towards 0.12 eV/Å. Atoms tagged 0 stayed where the potentials put them, and those tagged 2 moved as one body. The undoped stacks' and crystalline oxides' values were calculated beforehand in the DFT code, with the same PAW files. A threshold shift is the vacuum step of a blank, which is the same stack with a layer of HfO₂, less this stack's.", "check_against_measurements": "This method missed its check: for six elements, differences between mean shifts were 0.32 V off, where 0.25 was allowed and predicting no change gives 0.44. That supports a large change's direction, and not its size. The other quantities are unchecked. No measured shift was compared for B. No measured shift was compared for Th.", "limits": "There is no silicon channel, gate metal or fixed charge, and the layer was put at the interface by hand. The potentials have no explicit long-range electrostatics. PET-MAD's energies favour large dipoles more than r²SCAN's do, so it probably exaggerates differences between layers. The slab's free faces can set its gap. The melt's height is fixed by an assumed volume for each oxide, which the added thickness mostly repeats.", "note": "This is one small glass. Its step scatters from glass to glass by 0.6 to 1.2 V, depending on the layer, so only the mean of many is a prediction. A state's shares are as the DFT code divides it among the atoms, and another division would give other shares.", "zero_of_the_shifts": "The blank only adds HfO₂ to HfO₂, which should shift nothing, yet its vacuum step lies 0.26 ± 0.05 V from that of the stack with no layer, for an unknown cause. So the zero of these shifts is unsure by about that much, and those from the blank were mostly more negative than the measured ones.", "threshold_shift_of_all_cells_V": {"mean": -0.376, "standard_error": 0.064, "cells": 128, "mean_from_the_stack_with_no_layer": -0.111}, "r2SCAN": {"vacuum_step_hafnia_less_silica_eV": -1.776, "slab_gap_eV": 4.055, "highest_filled_state_shares": {"Si": 0.03, "O": 0.95, "Hf": 0.0, "Th": 0.02, "B": 0.0}, "lowest_empty_state_shares": {"Si": 0.0, "O": 0.45, "Hf": 0.51, "Th": 0.04, "B": 0.0}, "threshold_shift_V": 0.815, "largest_force_left_eV_per_angstrom": 0.062, "dopants": {"B": {"effective_coordination_number": 2.97, "oxygen_bond_angstrom": 1.37, "share_of_its_oxygens_on_Si": 0.17, "share_of_its_oxygens_on_Hf": 0.5}, "Th": {"effective_coordination_number": 5.58, "oxygen_bond_angstrom": 2.332, "share_of_its_oxygens_on_Si": 0.31, "share_of_its_oxygens_on_Hf": 0.62}}, "Si_O_Si_bridges": 42, "oxygens_on_one_Si": 12, "O_O_bonds": 0}, "structure_from_the_learned_potentials": {"cell_angstrom": [10.5, 10.5, 29.0], "elements": "Si O Si O O Si Si O Si O O O O Si O Si O O O O Si O Si O O Si Si Si O O O O Si O O Si O O O Si O O O Si O Si O O O O O O O Si Si O O O O O O O Si Si Si O Si O O Si O O Hf Hf Hf Hf Hf O O O Hf Hf O Hf Hf O O O O O O Hf O O O O O O Hf Hf O Hf O O O O O O Hf O O O Hf O Hf O Hf Hf O O O O O Hf O Hf O O O O O Hf Hf O Hf Hf O O O O O O O O Th O O O Th O Th O O O B Th O O O O B O O O O Th Th", "tags": "11110010100100000000010111100001010100101010001010110011000111111111001122212222211122112112121211111212111212122212112122121212122112212111212211111111111111111111111", "positions_angstrom": [[7.866, 5.138, 8.61], [3.652, 4.594, 10.731], [1.495, 1.995, 11.117], [3.078, 2.189, 11.748], [0.617, 8.298, 5.526], [5.634, 7.336, 8.207], [6.837, 4.321, 11.341], [6.863, 6.361, 8.657], [8.923, 9.721, 10.863], [8.092, 10.269, 7.603], [0.619, 5.64, 5.662], [4.983, 8.076, 9.514], [3.835, 1.949, 5.036], [0.667, 4.243, 6.492], [4.625, 6.351, 7.381], [8.202, 0.136, 6.008], [4.425, 3.103, 7.278], [7.179, 9.641, 5.196], [0.771, 4.534, 8.091], [8.822, 2.155, 8.237], [4.677, 1.736, 8.116], [7.845, 4.322, 10.024], [8.435, 2.931, 6.87], [2.489, 9.33, 9.41], [6.315, 5.827, 11.458], [3.282, 5.892, 11.641], [4.132, 3.046, 10.773], [1.352, 7.004, 6.122], [7.817, 1.752, 5.885], [5.42, 7.312, 5.035], [9.778, 3.491, 6.17], [10.342, 9.46, 10.067], [3.579, 0.453, 5.679], [7.432, 3.766, 12.732], [2.006, 3.444, 6.059], [3.568, 8.547, 10.285], [9.753, 10.49, 5.528], [1.272, 7.04, 7.756], [4.117, 9.343, 11.566], [5.799, 8.831, 5.601], [5.689, 3.142, 11.104], [2.869, 7.014, 5.574], [0.715, 1.349, 12.328], [7.788, 0.97, 8.651], [6.238, 1.427, 8.44], [0.658, 9.84, 6.024], [9.244, 5.955, 8.289], [2.009, 0.063, 5.469], [0.431, 5.985, 10.263], [0.725, 9.852, 7.633], [8.153, 0.494, 10.145], [7.03, 7.604, 13.969], [3.978, 0.544, 7.257], [3.627, 3.347, 5.882], [0.637, 4.94, 11.495], [1.327, 1.112, 9.757], [5.976, 8.555, 7.194], [4.214, 4.76, 5.283], [7.401, 4.099, 7.393], [0.944, 3.493, 10.85], [7.912, 8.477, 10.805], [3.934, 2.097, 9.486], [9.79, 4.632, 14.19], [0.328, 5.978, 8.646], [7.894, 6.924, 15.108], [4.173, 6.446, 12.857], [1.067, 10.084, 9.207], [9.966, 4.893, 12.594], [4.566, 9.791, 5.118], [4.319, 6.324, 5.778], [9.212, 10.015, 12.431], [2.943, 7.096, 10.628], [6.773, 4.307, 22.434], [9.361, 2.554, 23.532], [4.11, 9.556, 23.525], [1.803, 0.805, 16.71], [9.363, 9.553, 23.53], [8.214, 0.807, 23.958], [5.364, 6.054, 21.949], [2.642, 6.056, 22.145], [1.527, 4.307, 22.436], [2.564, 7.329, 18.25], [2.778, 5.535, 17.183], [4.971, 1.873, 19.779], [9.36, 6.052, 23.531], [5.404, 4.309, 23.908], [3.667, 3.041, 18.826], [9.125, 7.846, 15.572], [0.154, 7.808, 23.898], [0.939, 2.012, 18.085], [3.795, 0.736, 16.425], [1.527, 7.807, 22.428], [5.893, 10.235, 15.428], [8.212, 4.307, 23.96], [1.602, 9.41, 18.132], [0.153, 4.302, 23.906], [3.711, 8.855, 14.316], [9.151, 3.068, 18.457], [10.378, 8.452, 16.924], [7.187, 3.023, 14.531], [10.431, 10.347, 16.266], [6.776, 7.801, 22.43], [0.525, 6.534, 18.06], [2.64, 2.558, 22.148], [6.743, 0.782, 20.368], [5.731, 5.411, 17.926], [6.923, 9.622, 17.934], [0.115, 2.549, 21.95], [10.419, 2.266, 19.792], [7.894, 6.052, 22.138], [4.418, 0.18, 18.975], [5.361, 2.564, 21.949], [6.777, 0.806, 22.43], [2.64, 9.557, 22.137], [7.718, 9.675, 19.647], [5.403, 0.808, 23.897], [5.71, 6.234, 19.851], [0.54, 9.639, 19.855], [8.214, 7.799, 23.958], [6.102, 2.394, 18.257], [7.889, 2.558, 22.143], [2.963, 7.81, 23.955], [9.496, 8.518, 18.957], [4.11, 2.558, 23.535], [1.26, 7.734, 20.266], [1.524, 0.806, 22.431], [9.409, 0.458, 19.775], [2.963, 0.805, 23.956], [6.984, 6.739, 16.454], [0.112, 9.558, 21.944], [5.404, 7.807, 23.901], [5.059, 9.832, 17.283], [7.439, 3.965, 18.373], [2.963, 4.31, 23.965], [4.112, 6.057, 23.534], [10.134, 6.207, 19.831], [5.363, 9.552, 21.942], [8.43, 5.662, 19.086], [6.818, 7.857, 20.287], [1.413, 0.878, 20.367], [0.119, 6.052, 21.951], [5.244, 2.454, 14.597], [0.154, 0.801, 23.904], [7.886, 9.554, 22.148], [6.157, 7.98, 12.025], [7.052, 3.797, 16.363], [9.424, 3.048, 14.512], [8.444, 5.446, 14.659], [3.96, 0.43, 13.84], [0.566, 4.375, 19.888], [10.044, 0.72, 14.026], [3.888, 6.822, 19.596], [6.425, 4.331, 20.248], [1.546, 7.802, 16.092], [6.654, 0.113, 14.374], [0.918, 4.246, 17.215], [4.074, 8.09, 17.096], [5.028, 5.564, 15.663], [1.798, 0.636, 14.681], [1.89, 5.484, 12.394], [5.914, 5.929, 16.627], [2.279, 2.854, 16.153], [6.158, 10.331, 13.132], [0.524, 5.058, 15.136], [7.708, 1.02, 14.552], [4.444, 3.331, 16.765], [3.203, 6.898, 14.949]]}, "structure_after_r2SCAN": {"cell_angstrom": [10.5, 10.5, 29.0], "elements": "Si O Si O O Si Si O Si O O O O Si O Si O O O O Si O Si O O Si Si Si O O O O Si O O Si O O O Si O O O Si O Si O O O O O O O Si Si O O O O O O O Si Si Si O Si O O Si O O Hf Hf Hf Hf Hf O O O Hf Hf O Hf Hf O O O O O O Hf O O O O O O Hf Hf O Hf O O O O O O Hf O O O Hf O Hf O Hf Hf O O O O O Hf O Hf O O O O O Hf Hf O Hf Hf O O O O O O O O Th O O O Th O Th O O O B Th O O O O B O O O O Th Th", "tags": "11110010100100000000010111100001010100101010001010110011000111111111001122212222211122112112121211111212111212122212112122121212122112212111212211111111111111111111111", "positions_angstrom": [[7.866, 5.132, 8.603], [3.623, 4.531, 10.598], [1.464, 1.963, 11.108], [3.039, 2.172, 11.723], [0.617, 8.298, 5.526], [5.634, 7.336, 8.207], [6.872, 4.18, 11.293], [6.863, 6.361, 8.657], [8.902, 9.613, 10.782], [8.092, 10.269, 7.603], [0.619, 5.64, 5.662], [4.968, 8.055, 9.518], [3.835, 1.949, 5.036], [0.667, 4.243, 6.492], [4.625, 6.351, 7.381], [8.202, 0.136, 6.008], [4.425, 3.103, 7.278], [7.179, 9.641, 5.196], [0.771, 4.534, 8.091], [8.822, 2.155, 8.237], [4.677, 1.736, 8.116], [7.863, 4.246, 9.974], [8.435, 2.931, 6.87], [2.482, 9.293, 9.405], [6.386, 5.687, 11.456], [3.268, 5.797, 11.542], [4.099, 2.986, 10.733], [1.352, 7.004, 6.122], [7.817, 1.752, 5.885], [5.42, 7.312, 5.035], [9.778, 3.491, 6.17], [10.326, 9.351, 10.003], [3.579, 0.453, 5.679], [7.493, 3.525, 12.627], [2.006, 3.444, 6.059], [3.547, 8.502, 10.279], [9.753, 10.49, 5.528], [1.272, 7.04, 7.756], [4.062, 9.266, 11.595], [5.799, 8.831, 5.601], [5.658, 3.075, 11.05], [2.869, 7.014, 5.574], [0.685, 1.349, 12.338], [7.788, 0.97, 8.651], [6.238, 1.427, 8.44], [0.658, 9.84, 6.024], [9.239, 5.951, 8.277], [2.009, 0.063, 5.469], [0.406, 5.963, 10.261], [0.725, 9.852, 7.633], [8.175, 0.454, 10.133], [7.09, 7.313, 13.889], [3.978, 0.544, 7.257], [3.627, 3.347, 5.882], [0.622, 4.873, 11.446], [1.286, 1.047, 9.777], [5.976, 8.555, 7.194], [4.214, 4.76, 5.283], [7.401, 4.099, 7.393], [0.927, 3.448, 10.764], [7.861, 8.399, 10.68], [3.897, 2.013, 9.473], [9.825, 4.368, 14.122], [0.32, 5.977, 8.638], [7.909, 6.61, 15.041], [4.221, 6.26, 12.74], [1.052, 10.034, 9.202], [9.967, 4.758, 12.554], [4.566, 9.791, 5.118], [4.319, 6.324, 5.778], [9.254, 9.806, 12.355], [2.923, 7.043, 10.589], [6.757, 3.837, 22.337], [9.345, 2.084, 23.436], [4.094, 9.086, 23.428], [1.855, 0.371, 16.635], [9.347, 9.084, 23.433], [8.198, 0.337, 23.861], [5.348, 5.585, 21.853], [2.626, 5.586, 22.048], [1.511, 3.837, 22.34], [2.614, 6.898, 18.147], [2.822, 5.122, 17.064], [5.005, 1.449, 19.654], [9.344, 5.583, 23.435], [5.388, 3.84, 23.812], [3.703, 2.614, 18.701], [9.165, 7.492, 15.499], [0.138, 7.339, 23.802], [0.974, 1.593, 17.98], [3.842, 0.344, 16.312], [1.511, 7.337, 22.332], [6.013, 9.937, 15.379], [8.196, 3.837, 23.864], [1.647, 8.994, 18.059], [0.137, 3.832, 23.81], [3.838, 8.514, 14.306], [9.168, 2.603, 18.36], [10.426, 8.066, 16.838], [7.235, 2.758, 14.42], [10.478, 9.967, 16.211], [6.76, 7.332, 22.334], [0.57, 6.095, 17.962], [2.624, 2.089, 22.052], [6.744, 0.313, 20.273], [5.777, 5.004, 17.82], [6.95, 9.182, 17.853], [0.099, 2.079, 21.854], [10.444, 1.809, 19.673], [7.878, 5.583, 22.042], [4.446, -0.24, 18.847], [5.345, 2.095, 21.852], [6.761, 0.337, 22.334], [2.624, 9.087, 22.04], [7.74, 9.214, 19.555], [5.387, 0.338, 23.801], [5.72, 5.767, 19.755], [0.558, 9.184, 19.766], [8.198, 7.33, 23.861], [6.126, 1.966, 18.119], [7.873, 2.088, 22.047], [2.947, 7.34, 23.859], [9.522, 8.068, 18.865], [4.094, 2.088, 23.438], [1.278, 7.28, 20.186], [1.508, 0.336, 22.334], [9.428, 0.008, 19.68], [2.947, 0.335, 23.859], [6.983, 6.408, 16.373], [0.096, 9.088, 21.848], [5.388, 7.337, 23.805], [5.108, 9.43, 17.159], [7.478, 3.527, 18.27], [2.947, 3.84, 23.869], [4.096, 5.587, 23.438], [10.175, 5.756, 19.731], [5.347, 9.082, 21.845], [8.477, 5.202, 18.989], [6.824, 7.389, 20.192], [1.424, 0.418, 20.275], [0.103, 5.582, 21.855], [5.305, 2.148, 14.519], [0.138, 0.332, 23.808], [7.87, 9.084, 22.052], [6.18, 7.821, 11.985], [7.118, 3.442, 16.277], [9.475, 2.785, 14.439], [8.457, 5.12, 14.628], [3.985, 0.086, 13.758], [0.59, 3.927, 19.784], [10.094, 0.457, 13.97], [3.898, 6.334, 19.502], [6.434, 3.856, 20.144], [1.592, 7.435, 16.003], [6.724, -0.15, 14.315], [0.964, 3.839, 17.096], [4.124, 7.682, 17.03], [5.076, 5.178, 15.555], [1.839, 0.204, 14.593], [1.896, 5.396, 12.342], [5.946, 5.553, 16.533], [2.309, 2.448, 16.035], [6.223, 10.047, 13.078], [0.585, 4.765, 15.044], [7.766, 0.77, 14.456], [4.493, 2.927, 16.642], [3.25, 6.538, 14.85]]}, "run_times": ["melt and quench of 2 cells with the learned potential PET-MAD, 64 runs (167 atoms): 2,367 to 5,486 s each on 4 vCPUs (AMD EPYC, Intel Xeon).", "r²SCAN relaxation, 128 runs (167 atoms): 151 to 1,305 s each on 16 vCPUs (AMD EPYC, Intel Xeon).", "HSE06 single point, 4 runs (167 atoms): 779 to 1,494 s each on 16 vCPUs (AMD EPYC, Intel Xeon)."]}